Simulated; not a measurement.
{"reaction": "AsMe2I → AsMe2 + I", "what": "Loss of I from iododimethylarsine as a radical, in the gas", "ligands": {"Me": "methyl"}, "about": "Each species is calculated as one uncharged molecule in vacuum, in its lowest form found, whatever its form in a real solid, liquid or vapour. Molecules are chosen to fill series, and some have never been made.", "series": ["Loss of I from MMe2I as a radical, in the gas", "Loss of X from AsMe2X as a radical, in the gas", "Loss of I from AsIZ2 as a radical, in the gas"], "method": {"program": "The DFT code, in Gaussian basis sets, with all electrons and scalar relativity (X2C).", "structures": "Shapes, conformers and spins were searched with the learned potential OrbMol-v2. The lowest few of each spin were then relaxed in PBE0-D3(BJ), which also gave the harmonic vibrations. That used x2c-TZVPPall on C and H, and the energies' basis on other atoms.", "energies": "Single points on those structures, each with a search for lower electronic states, in x2c-TZVPPall (quadruple zeta from K on) with added diffuse functions, and with no counterpoise correction. Open shells are unrestricted, and so is a singlet where that lowers it. Each species has the spin that is lowest in ωB97M-V, which is the main method. ωB97M(2) is a double hybrid.", "CCSD(T)": "On restricted Hartree–Fock orbitals, in x2c-TZVPPall, plus MP2's change on going to x2c-QZVPPall with added diffuse functions. Hf to Hg instead have cc-pwCVTZ-PP and cc-pwCVQZ-PP, with core potentials. The valence is correlated, with any shells just under it, and the rest is frozen. It isn't extrapolated to a complete basis.", "thermal_terms": "An ideal gas at 1 bar, of rigid rotors with PBE0-D3(BJ)'s unscaled harmonic vibrations. The entropy of modes under about 100 cm⁻¹ is damped by Grimme's formula. Only one conformer counts, so entropies and free energies of floppy molecules are rough. All the methods share these terms, and the spin–orbit shift.", "charges_and_bond_orders": "Intrinsic charges and spin populations come from the DFT code's own form of intrinsic atomic orbitals, and bond orders are Wiberg–Mayer indices in similar orbitals.", "spin_orbit_coupling": "Its shift is that of self-consistent two-component PBE0, in a triple-zeta basis with spin–orbit core potentials on heavy atoms. A light degenerate radical has its first-order lowering instead, and a free F, Cl or Br atom has its hydride's shift plus that lowering (an atom's from the DFT code's built-in PBE atom)."}, "check_against_measurements": "On 36 measured main-group bond enthalpies (nearly all to H, halogens or alkyls, and none of them to Ga or In), ωB97M-V is off by a mean of 10 kJ/mol (3.1%), and passes the marks that were set beforehand. Its changes between like molecules are 18% off, and 40 of the 40 clear ones have the right sign. The other methods' mean errors are PBE0-D3(BJ) 4.7% on 39, r²SCAN-D4 5.4% on 39, ωB97M(2) 3.3%, CCSD(T) 3.3% on 38. Cases that the two ωB97M functionals were probably fitted to don't count for those.", "check_of_the_search": "Of 139 random reactions that were searched again, with 2.5 times the effort and other random starts, 0 of 263 species and 2 of 32 saddles came out over 4 kJ/mol lower. The largest fall in a barrier was 41 kJ/mol (13%). The reaction enthalpies moved by a mean of 0.1 kJ/mol (0.04%). That leaves out 1 whose repeat hadn't ended.", "products_less_reactants": {"enthalpy_at_298_K_kJ_per_mol": {"ωB97M-V": 208.9, "PBE0-D3(BJ)": 224.1, "r²SCAN-D4": 217.9, "ωB97M(2)": 224.5, "CCSD(T)": 219.6}, "agreement": "The 5 values agree on its sign. They span 16 kJ/mol, or 7% of ωB97M-V's.", "its_parts_kJ_per_mol": {"ωB97M-V electronic energy": 243.4, "spin–orbit shift": -31.1, "PBE0-D3(BJ) zero-point energy": -5.5, "heating to 298 K": 2.1}, "PBE0-D3(BJ)_entropy_at_298_K_J_per_mol_K": 129, "ωB97M-V_Gibbs_energy_at_1_bar_kJ_per_mol": {"298 K": 170, "500 K": 144, "700 K": 119}, "D3(BJ)_dispersion's_part_of_PBE0's_value_kJ_per_mol": 10.1}, "the_broken_bond_in_PBE0-D3(BJ)": {"ligand": "I", "distances_Å": {"As–I": 2.568}, "bond_order": 0.94, "relaxed_force_constant_N_per_m": 153, "ligand's_intrinsic_charge_e": -0.2, "ligand's_Bader_charge_e": -0.31, "electronic_energy_to_part_the_unrelaxed_fragments_kJ_per_mol": 260, "their_relaxation_afterwards_kJ_per_mol": {"the rest": -2, "the ligand": 0}}, "ceilings_on_the_rate": {"method": "A rough ceiling, as no path was searched: the equilibrium constant, times the rate at which the two products would rejoin if every collision of hard spheres 5 Å across did so, and at most kT/h. A barrier to rejoining, a change of spin or the need to line up makes the real rate lower, perhaps by powers of ten. It's the forward rate alone, in the high-pressure limit, so a small molecule at a reactor's pressure can be far slower, and a surface far faster. The rates aren't checked against measurements, and an error of 10 kJ/mol changes one 8-fold at 300 °C. The methods share their entropies, whose error can be tenfold too, and isn't in the spread.", "200 °C": {"log10_of_the_rate_per_s": {"ωB97M-V": -6.6, "PBE0-D3(BJ)": -8.3, "r²SCAN-D4": -7.6, "ωB97M(2)": -8.3, "CCSD(T)": -7.8}, "spread_across_methods_in_powers_of_ten": 1.7, "in_ωB97M-V": {"set_by": "the products' parting", "ΔH_kJ_per_mol": 209, "log10_of_the_prefactor_of_exp(−ΔH/RT)_per_s": 16.4}}, "300 °C": {"log10_of_the_rate_per_s": {"ωB97M-V": -2.6, "PBE0-D3(BJ)": -4.0, "r²SCAN-D4": -3.5, "ωB97M(2)": -4.1, "CCSD(T)": -3.6}, "spread_across_methods_in_powers_of_ten": 1.4, "in_ωB97M-V": {"set_by": "the products' parting", "ΔH_kJ_per_mol": 208, "log10_of_the_prefactor_of_exp(−ΔH/RT)_per_s": 16.3}}, "400 °C": {"log10_of_the_rate_per_s": {"ωB97M-V": 0.1, "PBE0-D3(BJ)": -1.0, "r²SCAN-D4": -0.6, "ωB97M(2)": -1.1, "CCSD(T)": -0.7}, "spread_across_methods_in_powers_of_ten": 1.2, "in_ωB97M-V": {"set_by": "the products' parting", "ΔH_kJ_per_mol": 208, "log10_of_the_prefactor_of_exp(−ΔH/RT)_per_s": 16.3}}}, "species": [{"species": "AsMe2I", "name": "iododimethylarsine", "formula": "C2H6AsI", "spin": "singlet", "starts_relaxed": {"by the learned potential": 16, "by DFT, until clearly higher": 1}, "in_PBE0-D3(BJ)": {"bonds_to_the_centre": [{"ligand": "Me", "count": 2, "distances_Å": {"As–C": 1.96}, "bond_order": 0.99, "relaxed_force_constant_N_per_m": 244, "ligand's_intrinsic_charge_e": -0.15}, {"ligand": "I", "count": 1, "distances_Å": {"As–I": 2.568}, "bond_order": 0.94, "relaxed_force_constant_N_per_m": 153, "ligand's_intrinsic_charge_e": -0.2}], "angles_degrees": {"C–As–C": [97], "C–As–I": [98]}, "centre's_charge_e": {"intrinsic": 0.51, "Bader": 0.83}, "dipole_moment_D": 2.65, "highest_filled_level_eV": -6.86, "orbital_gap_eV": 5.32, "zero_point_energy_kJ_per_mol": 196.1, "entropy_at_298_K_J_per_mol_K": 360, "strongest_harmonic_infrared_bands_[cm⁻¹,km/mol]": [[591, 14], [842, 21], [916, 17], [1463, 14], [3054, 13]], "atoms_Å": "As 0.000 0.000 0.000; C -1.702 0.348 0.906; H -1.598 0.267 1.987; H -2.448 -0.360 0.552; H -2.014 1.361 0.639; C 1.102 1.153 1.138; H 0.894 0.978 2.192; H 0.866 2.188 0.881; H 2.153 0.965 0.930; I 0.544 -2.231 1.151"}}, {"species": "AsMe2", "name": "dimethylarsenic", "formula": "C2H6As", "spin": "doublet", "⟨S²⟩_in_ωB97M-V": 0.753, "starts_relaxed": {"by the learned potential": 16, "by DFT, until clearly higher": 1}, "in_PBE0-D3(BJ)": {"bonds_to_the_centre": [{"ligand": "Me", "count": 2, "distances_Å": {"As–C": 1.963}, "bond_order": 1.01, "relaxed_force_constant_N_per_m": 243, "ligand's_intrinsic_charge_e": -0.17}], "angles_degrees": {"C–As–C": [96]}, "centre's_charge_e": {"intrinsic": 0.34, "Bader": 0.58}, "centre's_intrinsic_spin_population": 0.99, "dipole_moment_D": 1.13, "highest_filled_level_eV": -5.79, "orbital_gap_eV": 3.56, "zero_point_energy_kJ_per_mol": 190.6, "entropy_at_298_K_J_per_mol_K": 309, "strongest_harmonic_infrared_bands_[cm⁻¹,km/mol]": [[589, 31], [912, 22], [1459, 19], [3046, 22], [3156, 14]], "atoms_Å": "As 0.000 0.000 0.000; C 1.621 -0.310 -1.063; H 2.457 0.257 -0.650; H 1.878 -1.371 -1.050; H 1.450 0.003 -2.092; C 0.733 -0.680 1.690; H -0.020 -0.608 2.472; H 1.035 -1.723 1.577; H 1.607 -0.094 1.979"}}, {"species": "I", "name": "iodine atom", "formula": "I", "smiles": "[I]", "spin": "doublet", "⟨S²⟩_in_ωB97M-V": 0.753}], "run_times": ["search over shapes, conformers and spins, with the learned potential OrbMol-v2, 2 runs (9 to 10 atoms): 18 to 42 s each on 4 vCPUs (AMD EPYC, Intel Xeon).", "PBE0-D3(BJ) relaxations and vibrations, in the DFT code, 3 runs (1 to 10 atoms): 6 to 209 s each on 4 vCPUs (AMD EPYC).", "single points in four functionals, with PBE0's charges and bond orders, in the DFT code, 3 runs (1 to 10 atoms): 7 to 106 s each on 4 vCPUs (AMD EPYC).", "PBE0 single points without and with spin–orbit coupling, in the DFT code, 3 runs (1 to 10 atoms): 4 to 18 s each on 4 vCPUs (AMD EPYC).", "CCSD(T) in a triple-zeta basis, and MP2 in a quadruple-zeta one, in the DFT code (10 atoms): 33 s on 16 vCPUs (AMD EPYC).", "CCSD(T) in a triple-zeta basis, and MP2 in a quadruple-zeta one, in the DFT code (9 atoms): 69 s on 8 vCPUs (AMD EPYC).", "CCSD(T) in a triple-zeta basis, and MP2 in a quadruple-zeta one, in the DFT code (1 atoms): 5 s on 4 vCPUs (AMD EPYC).", "PBE0-D3(BJ) single points of the two unrelaxed fragments, in the DFT code (9 atoms): 4 s on 4 vCPUs (AMD EPYC)."]}